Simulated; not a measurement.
{"formula": "(NH4)2Pd(C2O4)2·2H2O", "space_group": "P2_1/c", "property": "band gap", "method": {"name": "HSE06, without phonons or spin–orbit coupling, but for the values that name the coupling", "program": "dft", "known_error": "In our tests on crystals of molecules or rare-gas atoms, HSE06's gap was 2 to 4.6 eV narrower than our G₀W₀'s and 3.8 narrower than one measured band gap, though 0.3 above one edge of absorption."}, "notes": ["If this gap lies between the filled and the empty d levels of Pd, excitations within that shell can absorb light far below it.", "Coordinates of k are in the reciprocal axes of the conventional cell."], "structure": {"cell": {"a": 6.561, "b": 13.879, "c": 6.019, "beta": 107.75}, "sites": [["N", "4e", 0.4286, 0.1502, 0.0203], ["H", "4e", -0.0189, 0.2641, 0.4865], ["H", "4e", 0.1127, 0.1742, 0.4672], ["H", "4e", 0.3009, 0.1885, 0.0443], ["H", "4e", 0.3801, 0.11, 0.8701], ["H", "4e", 0.4604, 0.7009, 0.4889], ["H", "4e", 0.5028, 0.6061, 0.3398], ["Pd", "2a", 0, 0, 0], ["C", "4e", 0.2502, 0.5094, 0.962], ["C", "4e", 0.2672, 0.6091, 0.8559], ["O", "4e", 0.1048, 0.2264, 0.5722], ["O", "4e", 0.1322, 0.0531, 0.3228], ["O", "4e", 0.1704, 0.6176, 0.6352], ["O", "4e", 0.3488, 0.006, 0.6681], ["O", "4e", 0.3708, 0.6726, 0.9813]], "relaxed_in": "r²SCAN+rVV10", "starting_structure": "a measured one from the Crystallography Open Database"}, "values": {"band_gap_eV": 4.36, "gap_type": "direct", "valence_top_at": "zone-boundary point k = (0.5, 0, 0)", "conduction_bottom_at": "zone-boundary point k = (0.5, 0, 0)", "least_direct_gap_eV": 4.36, "band_gap_with_spin_orbit_eV": 4.31}, "ground_state": {"method": "r²SCAN+rVV10", "program": "dft", "energy_above_hull_meV_per_atom": 79, "band_gap_eV": 2.75, "magnetic_order": "none"}, "notes_on_the_results": {"notes": ["The valence bands are as high at Γ, to within 0.01 eV.", "The gap with spin–orbit coupling is HSE06's, less the 0.05 eV that the coupling takes from the gap in r²SCAN on this structure.", "The remaining notes are on the crystal's structure and ground state.", "Its volume ends 7% smaller than in the measured structure from which it began. The calculation leaves out thermal and zero-point expansion."]}, "run_times": {"this_property": ["HSE06 single point with band energies (58 atoms, 18 k-points, bands at 10 k-points): 41 s on 32 vCPUs (Intel Xeon).", "r²SCAN single point, 2 runs (58 atoms): 13 s (80 k-points) and 14 s (18 k-points) on 16 vCPUs.", "r²SCAN single point with band energies, 2 runs (58 atoms, 18 k-points): 12 s (bands at 37 k-points) and 16 s (bands at 56 k-points) on 16 vCPUs (AMD EPYC).", "r²SCAN+SOC single point with band energies (58 atoms, 18 k-points, with a search for the band edges over many further k-points): 22 s on 16 vCPUs (AMD EPYC).", "Together these used 42 vCPU-minutes.", "Of these, the runs added for a study of the band edges with spin–orbit coupling (methods run: r²SCAN, r²SCAN+SOC) used 21 vCPU-minutes.", "A calculation may also rest on runs that weren't added for it."]}}